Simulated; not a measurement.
{"material": "amorphous SiO₂/largely crystalline HfO₂ with an oxide layer of 50% Gd and 50% Tm", "family": "dipole layers between amorphous silica and largely crystalline hafnia", "design": {"dopant": "Tm", "codopant": "Gd", "share": 50}, "added_cations_1e14_per_cm2": {"Gd": 3.63, "Tm": 3.63}, "method": "Learned potentials made this structure. NEP89 quenched the two films, and PET-MAD relaxed them, and then, with every mass set to 25 u, melted the middle of the stack at 5000 K, held it at 3200 K for 4.5 ps, cooled it to 1400 K in 9 ps and then to 100 K, and relaxed it. r²SCAN in VASP at 420 eV (PAW, Γ point, dipole correction) then relaxed it for up to 12 steps, towards 0.12 eV/Å. Atoms tagged 0 stayed where the potentials put them, and those tagged 2 moved as one body. A threshold shift is the vacuum step of a blank, which is the same stack with a layer of HfO₂, less this stack's. The learned potential is poor for open 4f shells, so it melted Y in place of Gd, and only the DFT relaxation tells the two apart. There Gd is trivalent, with its 4f electrons held in the core, so their levels are left out of the gap. The learned potential is poor for open 4f shells, so it melted Lu in place of Tm, and only the DFT relaxation tells the two apart. There Tm is trivalent, with its 4f electrons held in the core, so their levels are left out of the gap. Our DFT code has no PAW file of Eu, Gd or Yb with 4f in the core, so VASP calculated these cells. The undoped ones are our DFT code's.", "check_against_measurements": "This method missed its check: for six elements, differences between mean shifts were 0.32 V off, where 0.25 was allowed and predicting no change gives 0.44. That supports a large change's direction, and not its size. The other quantities are unchecked. Measured with Gd alone, in other stacks: about −0.35 V from a cap of unknown dose, though +0.11 V without the gate's silicon overlayer (Caraveo-Frescas et al., Applied Physics Letters, 2012). No measured shift was compared for Tm.", "limits": "There is no silicon channel, gate metal or fixed charge, and the layer was put at the interface by hand. The potentials have no explicit long-range electrostatics. PET-MAD's energies favour large dipoles more than r²SCAN's do, so it probably exaggerates differences between layers. The slab's free faces can set its gap. The melt's height is fixed by an assumed volume for each oxide, which the added thickness mostly repeats.", "note": "This is one small glass. Its step scatters from glass to glass by 0.6 to 1.2 V, depending on the layer, so only the mean of many is a prediction. A state's shares are of its weight inside VASP's PAW spheres, and another division would give other shares.", "caution": "Some of these results are doubtful; see the notes after them.", "zero_of_the_shifts": "The blank only adds HfO₂ to HfO₂, which should shift nothing, yet its vacuum step lies 0.26 ± 0.05 V from that of the stack with no layer, for an unknown cause. So the zero of these shifts is unsure by about that much, and those from the blank were mostly more negative than the measured ones.", "threshold_shift_of_all_cells_V": {"mean": -0.281, "standard_error": 0.082, "cells": 128, "mean_from_the_stack_with_no_layer": -0.016}, "r2SCAN": {"vacuum_step_hafnia_less_silica_eV": -1.549, "slab_gap_eV": 4.59, "highest_filled_state_shares": {"O": 0.94, "Si": 0.01, "Hf": 0.0, "Tm": 0.0, "Gd": 0.05}, "lowest_empty_state_shares": {"O": 0.16, "Si": 0.0, "Hf": 0.76, "Tm": 0.03, "Gd": 0.05}, "threshold_shift_V": -0.228, "largest_force_left_eV_per_angstrom": 0.324, "dopants": {"Gd": {"effective_coordination_number": 5.56, "oxygen_bond_angstrom": 2.297, "share_of_its_oxygens_on_Si": 0.52, "share_of_its_oxygens_on_Hf": 0.57}, "Tm": {"effective_coordination_number": 5.22, "oxygen_bond_angstrom": 2.204, "share_of_its_oxygens_on_Si": 0.4, "share_of_its_oxygens_on_Hf": 0.65}}, "Si_O_Si_bridges": 41, "oxygens_on_one_Si": 14, "O_O_bonds": 0}, "structure_from_the_learned_potentials": {"cell_angstrom": [10.5, 10.5, 30.0], "elements": "O O Si O Si Si Si O O O O Si O O O O O O O Si O Si O Si O Si Si O O Si O Si O O O O O Si O O Si O Si Si O O Si O O O O Si Si O O O Si O Si O O O O O O O O Si O Si Si O O O O O Hf O O Hf Hf Hf O O Hf O O O O O Hf O O Hf Hf Hf Hf O O O O O Hf O Hf O O O Hf O O O O O O O Hf Hf Hf Hf Hf O Hf Hf O O O O O O Hf O O Hf O O O Hf O O Hf O O O Tm Tm O Gd O O O Tm Tm O O O O Gd O O O Gd Gd O", "tags": "10101110010010010110101010010010010000111011101000000100111001110110001011212111111121122221121212111121122121122222111111212111111121111221111111111111111111111111", "positions_angstrom": [[3.233, 1.566, 10.366], [4.858, 1.587, 7.925], [4.886, 6.753, 9.862], [4.294, 5.002, 7.003], [9.774, 4.268, 12.478], [3.344, 1.928, 11.949], [4.636, 8.152, 15.037], [9.667, 4.363, 6.408], [8.791, 8.791, 8.551], [0.272, 3.278, 13.315], [9.619, 6.216, 8.071], [8.195, 3.984, 7.028], [8.495, 4.254, 13.431], [8.882, 0.385, 5.456], [7.023, 5.058, 6.672], [10.346, 5.753, 12.266], [2.601, 3.229, 6.192], [4.024, 5.916, 10.914], [7.737, 1.713, 10.471], [2.325, 1.642, 6.292], [6.012, 8.749, 15.732], [7.65, 1.052, 6.302], [4.131, 9.592, 14.22], [9.894, 7.629, 8.807], [8.054, 7.194, 11.936], [5.708, 5.776, 7.26], [1.197, 8.036, 6.531], [1.458, 9.561, 14.329], [0.794, 8.129, 8.129], [0.125, 5.529, 6.977], [5.737, 7.82, 10.792], [8.999, 10.402, 8.557], [2.305, 1.253, 7.895], [6.718, 3.813, 11.007], [0.942, 1.291, 5.55], [7.701, 0.554, 7.854], [5.988, 5.991, 8.848], [3.509, 1.893, 8.802], [6.719, 8.949, 13.188], [2.331, 9.695, 18.131], [6.073, 3.079, 12.338], [0.524, 9.231, 5.679], [6.935, 8.402, 11.674], [2.734, 10.491, 14.151], [1.929, 6.934, 13.769], [8.339, 3.732, 8.625], [0.871, 8.063, 14.125], [3.242, 3.494, 8.812], [4.696, 9.592, 7.368], [5.389, 7.23, 6.598], [7.774, 2.646, 6.249], [4.857, 0.524, 6.667], [4.173, 8.086, 7.276], [9.394, 3.692, 11.001], [3.883, 7.493, 8.77], [3.593, 0.827, 5.683], [8.045, 3.279, 10.181], [2.693, 0.627, 12.669], [9.682, 7.158, 11.848], [1.544, 5.079, 7.637], [6.196, 0.616, 5.769], [7.5, 9.688, 10.89], [4.97, 1.879, 12.129], [10.168, 7.503, 10.383], [0.556, 6.672, 5.911], [9.644, 0.243, 10.004], [10.124, 8.219, 13.007], [10.387, 0.167, 6.036], [2.803, 8.039, 6.415], [2.924, 4.26, 7.407], [8.513, 0.44, 11.133], [10.269, 0.291, 7.647], [5.071, 2.803, 21.281], [8.52, 1.056, 21.76], [6.126, 4.561, 22.72], [3.028, 4.279, 15.731], [1.851, 6.307, 23.697], [5.078, 6.315, 21.279], [10.086, 2.79, 18.875], [1.6, 6.285, 19.996], [1.748, 3.055, 14.846], [9.719, 3.084, 16.919], [3.142, 4.59, 19.829], [8.527, 8.016, 21.704], [9.536, 1.058, 23.475], [4.881, 6.38, 18.105], [0.56, 1.126, 20.435], [6.124, 1.06, 22.727], [8.322, 2.808, 23.821], [3.181, 8.059, 23.658], [7.014, 6.313, 22.102], [4.842, 2.878, 18.337], [10.033, 9.839, 19.053], [1.852, 9.804, 23.7], [4.125, 8.061, 21.842], [7.015, 2.809, 22.102], [1.653, 2.815, 19.873], [8.32, 6.303, 23.817], [7.692, 6.266, 19.952], [7.764, 6.487, 15.689], [7.738, 2.854, 20.127], [7.886, 8.272, 17.886], [9.538, 4.559, 23.462], [2.25, 2.888, 17.94], [3.789, 4.546, 17.69], [3.177, 1.056, 23.648], [0.1, 2.8, 22.759], [5.1, 9.64, 18.144], [7.015, 9.81, 22.105], [8.506, 4.626, 21.755], [2.584, 6.267, 21.832], [8.32, 9.804, 23.828], [0.099, 6.306, 22.761], [0.098, 9.804, 22.77], [6.124, 8.06, 22.729], [0.812, 4.554, 24.535], [4.111, 4.549, 21.784], [4.088, 1.061, 21.781], [6.627, 2.774, 17.485], [9.025, 4.564, 19.793], [6.933, 9.971, 17.317], [9.996, 6.342, 18.693], [9.537, 8.059, 23.471], [9.027, 8.156, 19.68], [3.179, 4.56, 23.647], [3.106, 7.972, 20.0], [3.079, 1.09, 19.903], [2.556, 9.799, 21.818], [7.946, 1.177, 17.986], [7.953, 10.322, 15.43], [3.772, 8.113, 18.085], [5.052, 9.805, 21.288], [0.811, 1.059, 24.544], [9.042, 1.02, 19.787], [10.402, 7.828, 15.431], [0.313, 4.456, 16.055], [0.536, 4.575, 20.371], [1.85, 2.806, 23.695], [0.81, 8.053, 24.542], [7.689, 9.84, 20.109], [1.498, 9.836, 19.952], [2.233, 6.304, 18.02], [5.786, 4.477, 16.639], [2.583, 2.85, 21.805], [9.049, 1.989, 14.091], [8.247, 8.302, 14.725], [0.542, 7.997, 20.383], [3.642, 1.031, 17.712], [6.959, 2.207, 13.413], [9.04, 0.542, 12.615], [8.012, 2.946, 15.827], [6.988, 6.253, 17.725], [0.494, 6.377, 16.826], [0.152, 1.903, 15.614], [8.146, 4.324, 17.933], [5.736, 1.163, 16.443], [2.81, 3.223, 12.82], [6.113, 0.34, 14.284], [3.454, 7.983, 16.108], [2.821, 1.243, 15.211], [5.397, 4.299, 13.149], [6.837, 4.822, 14.72], [3.562, 5.58, 12.948], [4.946, 6.832, 14.18]]}, "structure_after_r2SCAN": {"cell_angstrom": [10.5, 10.5, 30.0], "elements": "O O Si O Si Si Si O O O O Si O O O O O O O Si O Si O Si O Si Si O O Si O Si O O O O O Si O O Si O Si Si O O Si O O O O Si Si O O O Si O Si O O O O O O O O Si O Si Si O O O O O Hf O O Hf Hf Hf O O Hf O O O O O Hf O O Hf Hf Hf Hf O O O O O Hf O Hf O O O Hf O O O O O O O Hf Hf Hf Hf Hf O Hf Hf O O O O O O Hf O O Hf O O O Hf O O Hf O O O Tm Tm O Gd O O O Tm Tm O O O O Gd O O O Gd Gd O", "tags": "10101110010010010110101010010010010000111011101000000100111001110110001011212111111121122221121212111121122121122222111111212111111121111221111111111111111111111111", "positions_angstrom": [[3.208, 1.557, 10.344], [4.858, 1.587, 7.925], [4.854, 6.709, 9.862], [4.294, 5.002, 7.003], [9.893, 4.227, 12.37], [3.373, 1.942, 11.907], [4.735, 8.226, 14.941], [9.667, 4.363, 6.408], [8.791, 8.791, 8.551], [0.37, 3.221, 13.213], [9.619, 6.216, 8.071], [8.195, 3.984, 7.028], [8.649, 4.271, 13.362], [8.882, 0.385, 5.456], [7.023, 5.058, 6.672], [10.432, 5.715, 12.08], [2.601, 3.229, 6.192], [3.957, 5.86, 10.875], [7.582, 1.72, 10.447], [2.325, 1.642, 6.292], [6.102, 8.777, 15.691], [7.65, 1.052, 6.302], [4.253, 9.655, 14.108], [9.894, 7.629, 8.807], [8.086, 7.145, 11.803], [5.708, 5.776, 7.26], [1.197, 8.036, 6.531], [1.575, 9.507, 14.211], [0.794, 8.129, 8.129], [0.125, 5.529, 6.977], [5.682, 7.735, 10.847], [8.999, 10.402, 8.557], [2.305, 1.253, 7.895], [6.782, 3.919, 10.975], [0.942, 1.291, 5.55], [7.701, 0.554, 7.854], [5.988, 5.991, 8.848], [3.509, 1.893, 8.802], [6.792, 8.89, 13.165], [2.413, 9.77, 17.959], [6.059, 3.174, 12.251], [0.524, 9.231, 5.679], [6.924, 8.332, 11.65], [2.82, 10.489, 14.072], [1.755, 6.778, 14.066], [8.339, 3.732, 8.625], [0.838, 8.078, 14.162], [3.242, 3.494, 8.812], [4.696, 9.592, 7.368], [5.389, 7.23, 6.598], [7.774, 2.646, 6.249], [4.857, 0.524, 6.667], [4.173, 8.086, 7.276], [9.442, 3.543, 10.959], [3.883, 7.493, 8.77], [3.593, 0.827, 5.683], [8.044, 3.259, 10.158], [2.747, 0.624, 12.603], [9.709, 7.134, 11.795], [1.544, 5.079, 7.637], [6.196, 0.616, 5.769], [7.375, 9.636, 10.8], [5.01, 1.944, 12.006], [10.232, 7.583, 10.371], [0.556, 6.672, 5.911], [9.54, 0.287, 10.032], [10.129, 8.15, 13.008], [10.387, 0.167, 6.036], [2.803, 8.039, 6.415], [2.924, 4.26, 7.407], [8.322, 0.417, 11.084], [10.269, 0.291, 7.647], [5.123, 2.92, 21.068], [8.554, 1.204, 21.496], [6.177, 4.678, 22.45], [3.074, 4.358, 15.6], [1.902, 6.425, 23.427], [5.151, 6.432, 21.025], [10.17, 2.903, 18.783], [1.676, 6.386, 19.764], [1.789, 3.054, 14.803], [9.745, 3.0, 16.809], [3.222, 4.681, 19.611], [8.573, 8.178, 21.44], [9.587, 1.176, 23.204], [4.952, 6.484, 17.92], [0.658, 1.212, 20.242], [6.175, 1.178, 22.457], [8.373, 2.926, 23.551], [3.232, 8.176, 23.388], [7.065, 6.43, 21.832], [4.89, 2.972, 18.233], [10.131, 9.939, 18.869], [1.902, 9.922, 23.43], [4.189, 8.176, 21.603], [7.066, 2.927, 21.832], [1.739, 2.903, 19.664], [8.371, 6.42, 23.547], [7.81, 6.393, 19.735], [7.85, 6.447, 15.543], [7.641, 2.973, 19.759], [8.048, 8.347, 17.632], [9.589, 4.676, 23.192], [2.288, 2.957, 17.732], [3.902, 4.642, 17.528], [3.228, 1.174, 23.378], [0.151, 2.918, 22.488], [5.208, 9.675, 18.038], [7.066, 9.928, 21.835], [8.558, 4.671, 21.484], [2.658, 6.373, 21.592], [8.371, 9.922, 23.558], [0.15, 6.424, 22.491], [0.149, 9.922, 22.5], [6.175, 8.178, 22.459], [0.862, 4.671, 24.264], [4.172, 4.666, 21.543], [4.154, 1.18, 21.545], [6.743, 2.883, 17.567], [9.169, 4.709, 19.555], [7.04, 10.099, 17.271], [10.154, 6.402, 18.486], [9.587, 8.176, 23.2], [9.143, 8.241, 19.43], [3.23, 4.678, 23.376], [3.149, 8.068, 19.799], [3.14, 1.193, 19.706], [2.636, 9.9, 21.581], [8.203, 1.306, 17.772], [8.006, 10.411, 15.379], [3.867, 8.211, 17.913], [5.118, 9.92, 21.054], [0.862, 1.176, 24.274], [9.175, 1.104, 19.575], [10.377, 7.984, 15.476], [0.343, 4.358, 15.895], [0.643, 4.682, 20.191], [1.901, 2.923, 23.425], [0.861, 8.171, 24.272], [7.734, 9.97, 19.788], [1.586, 9.918, 19.746], [2.346, 6.362, 17.825], [5.886, 4.524, 16.614], [2.654, 2.964, 21.568], [9.078, 2.018, 14.002], [8.264, 8.342, 14.783], [0.606, 8.086, 20.172], [3.754, 1.102, 17.511], [6.943, 2.402, 13.398], [8.726, 0.504, 12.613], [8.055, 2.958, 15.737], [7.057, 6.351, 17.541], [0.7, 6.321, 16.52], [0.202, 1.854, 15.505], [8.307, 4.447, 17.724], [5.876, 1.237, 16.465], [2.864, 3.212, 12.818], [6.236, 0.406, 14.187], [3.504, 8.123, 15.971], [2.886, 1.236, 15.14], [5.382, 4.391, 13.057], [6.911, 4.738, 14.626], [3.514, 5.583, 12.964], [4.938, 6.894, 14.088]]}, "notes_on_the_results": {"known_limit": "Where our DFT code holds a lanthanide's 4f shell in the core, it uses pslibrary's PAW files with an added f projector. That projector was set by agreement with VASP, so a repeat in VASP isn't wholly independent. "}, "run_times": ["melt and quench of 2 cells with the learned potential PET-MAD, 64 runs (164 atoms): 3,252 to 5,712 s each on 4 vCPUs (AMD EPYC, Intel Xeon).", "r²SCAN relaxation in VASP, 128 runs (164 atoms): 1,380 to 11,804 s each on 16 vCPUs (AMD EPYC, Intel Xeon).", "HSE06 single point in VASP, 4 runs (164 atoms): 1,364 to 2,276 s each on 16 vCPUs (AMD EPYC)."]}